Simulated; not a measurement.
{"formula": "C10H12AgF4N2NbO3", "space_group": "Cmme", "property": "orbital make-up of the electronic states", "method": {"name": "r²SCAN+rVV10, with Löwdin's projections of the states", "program": "our DFT code", "known_error": "In our tests on 61 crystals, our DFT code and VASP agreed within 0.05 eV on a centre and 1 point on a share nine times in ten, but another choice of orbitals often changes a share by 10 to 60% of itself, and typically moves a centre by 0.1 eV, or by 0.3 for an early metal's d and 0.7 for a metal's p."}, "notes": ["Our DFT code projects the states on free atoms' orbitals, made orthogonal by Löwdin's method, and our own script averages over energy, so counts and shares are approximate.", "A shell's centre is the mean energy of the middle 80% of its filled states, over all its element's atoms, and its marks are the means around their 10% and 90% points. Its count includes its share of the bonds, so a formally empty shell has one too.", "Energies are from the valence-band top, and states are counted down to −12 eV. A shell may have gaps between its marks, so its centre is a mean and needn't be a level. Weight in a distant band can pull a mark far out, and the centre too.", "The shares of the highest filled and the lowest empty state are means over any states that are degenerate with them. Those within 0.3 eV can differ, since a flatter band nearby can outweigh that state.", "The rest of the states lies in shells that aren't named, such as most elements' outer s, or in no orbital, as between the atoms. Most metals' empty p shells aren't projected on, so their neighbours' counts and shares take in part of that weight.", "The remaining notes are on the crystal's structure and ground state.", "r²SCAN+rVV10 puts Cu's and Ag's filled d levels too high, so such a compound's gap is typically 0.6 to 1.1 eV too narrow, and can close."], "caution": "Some of these results are doubtful; see the notes after them.", "values": {"filled_shells": {"Ag 4d": {"electrons_per_atom": 9.8, "centre_eV": -1.97, "lower_mark_eV": -3.7, "upper_mark_eV": -0.8}, "Nb 4d": {"electrons_per_atom": 2.3, "centre_eV": -5.89, "lower_mark_eV": -6.9, "upper_mark_eV": -3.6}, "C 2p": {"electrons_per_atom": 2.7, "centre_eV": -5.49, "lower_mark_eV": -9.8, "upper_mark_eV": -2.0}, "O 2p": {"electrons_per_atom": 4.9, "centre_eV": -4.05, "lower_mark_eV": -8.0, "upper_mark_eV": -2.0}, "N 2p": {"electrons_per_atom": 3.6, "centre_eV": -5.32, "lower_mark_eV": -10.4, "upper_mark_eV": -2.0}, "H 1s": {"electrons_per_atom": 0.6, "centre_eV": -6.75, "lower_mark_eV": -10.1, "upper_mark_eV": -4.0}, "F 2p": {"electrons_per_atom": 5.5, "centre_eV": -4.92, "lower_mark_eV": -6.5, "upper_mark_eV": -3.7}}, "shares_within_0.3_eV_of_the_valence_band_top_percent": {"Ag 4d": 54, "N 2p": 17, "C 2p": 3, "F 2p": 3, "H 1s": 2, "the rest": 21}, "shares_within_0.3_eV_of_the_conduction_band_bottom_percent": {"C 2p": 37, "Nb 4d": 34, "N 2p": 15, "F 2p": 6, "O 2p": 3, "the rest": 4}, "shares_of_the_highest_filled_state_percent": {"Ag 4d": 55, "N 2p": 18, "C 2p": 4, "F 2p": 3, "H 1s": 2, "the rest": 18}, "shares_of_the_lowest_empty_state_percent": {"Nb 4d": 80, "F 2p": 13, "O 2p": 5, "H 1s": 1, "the rest": 2}}, "structure": {"cell": {"a": 15.96, "b": 22.544, "c": 3.871}, "sites": [["Ag", "4e", 0.25, 0.25, 0], ["Nb", "4g", 0, 0.25, 0.4401], ["C", "8j", 0.25, 0.0326, 0], ["C", "16o", 0.1827, 0.0643, 0.8635], ["C", "16o", 0.1851, 0.1256, 0.8675], ["O", "4g", 0, 0.25, 0.9784], ["O", "8m", 0, 0.0512, 0.2183], ["N", "8j", 0.25, 0.1559, 0], ["H", "8m", 0, 0.049, 0.9697], ["H", "8m", 0, 0.0932, 0.2718], ["H", "16o", 0.1298, 0.0414, 0.7488], ["H", "16o", 0.1344, 0.1517, 0.7604], ["F", "8m", 0, 0.1642, 0.4915], ["F", "8n", 0.1201, 0.25, 0.495]], "relaxed_in": "r²SCAN+rVV10", "starting_structure": "a measured one from the Crystallography Open Database"}, "ground_state": {"method": "r²SCAN+rVV10", "program": "our DFT code", "energy_above_hull_meV_per_atom": 194, "magnetic_order": "none"}, "notes_on_the_results": {"notes": ["What a shell has below the lowest energy that is counted, as in the 2s bands of N, O and F, is left out, so its count can be short. That limit may run through a band here, so the marks and centres of N 2p and H 1s may depend on it.", "The remaining notes are on the crystal's structure and ground state.", "The crystal's relaxation began in space group C2/m with 66 atoms in the primitive cell, and ended within 0.03 Å of the higher symmetry of space group Cmme."]}, "run_times": {"this_property": ["Our DFT code, r²SCAN+rVV10 single point with density of states (66 atoms, 63 k-points, 350-point k-mesh for the density of states): 1.9 min on 16 vCPUs (AMD EPYC)."]}}